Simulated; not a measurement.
{"formula": "SrTi(PO4)2", "space_group": "C2/c", "property": "surface energy and band edges", "of": {"face": "(2 0 -1)", "termination": "half a plane of SrO2, with 2 O at 1.25 Å beneath it as cut"}, "method": {"name": "r²SCAN on a slab, with HSE06 for the band edges that are marked so", "program": "dft", "known_error": "In our tests on ten faces, ionisation energies were on average 0.4 eV off in HSE06 and 0.8 in r²SCAN, and up to 1.1 and 1.7 too low (MgO), and seven faces' affinities 0.3 and 0.4 eV off on average, and up to 0.9 and 1.2; the surface energy is untested."}, "notes": ["The band edges are the crystal's own, and leave out the face's states in the gap.", "The cut leaves half of one plane on each side, and a face that ends in a whole plane can have very different values.", "The cut breaks 9.0 Sr–O (2.63 to 2.70 Å) and 4.5 Ti–O (1.88 Å) bonds per nm², for the two new faces together.", "The slab is bare and stoichiometric. A learned potential (PET-OMat) chose its cut and starting positions, from which r²SCAN relaxed it, with its middle held. A reconstruction may have been missed.", "The remaining notes are on the crystal's structure and ground state.", "In a wide-gap oxide of Ti, V, Nb, Ta, Mo or W, the gap in r²SCAN is typically 0 to 15% below the measured edge of absorption, by our tests."], "caution": "Some of these results are doubtful; see the notes after them.", "values": {"surface_energy_J_per_m2": 0.86, "ionisation_energy_eV": 7.99, "electron_affinity_eV": 4.77, "ionisation_energy_hse06_eV": 8.85, "electron_affinity_hse06_eV": 4.31, "gap_at_face_eV": 1.76, "filled_surface_states_above_valence_top_eV": 1.18, "empty_surface_states_below_conduction_bottom_eV": 0.28, "tensile_surface_stress_averaged_over_directions_N_per_m": 0.5, "outer_atoms_move_out_from_slab_middle_A": {"O": {"least": -0.02, "greatest": 0.15}, "Sr": -0.68}}, "structure": {"cell": {"a": 16.503, "b": 5.186, "c": 8.154, "beta": 116.66}, "sites": [["Sr", "4e", 0, 0.6839, 0.25], ["Ti", "4c", 0.25, 0.25, 0], ["P", "8f", 0.1422, 0.2375, 0.256], ["O", "8f", 0.0483, 0.2825, 0.1036], ["O", "8f", 0.1455, 0.0227, 0.8525], ["O", "8f", 0.1653, 0.4591, 0.3986], ["O", "8f", 0.2164, 0.2307, 0.1917]], "relaxed_in": "r²SCAN", "starting_structure": "a measured one from the Crystallography Open Database", "slab": {"atoms": 144, "thickness_A": 20.9, "surface_cell": {"a": 5.19, "b": 17.23, "gamma": 90.0}}}, "ground_state": {"method": "r²SCAN", "program": "dft", "energy_above_hull_meV_per_atom": 0, "magnetic_order": "none"}, "notes_on_the_results": {"notes": ["Relaxing moves O atoms by up to 1.0 Å, so the values are of a face that has rearranged, and may no longer end as it was cut.", "Another cut of this face gives 0.77 J/m², as the mean of its two sides."]}, "run_times": {"this_property": ["The learned potential PET-OMat, first guess at the structure, which DFT may not use (24 atoms): 12 s on 4 vCPUs (AMD EPYC).", "The learned potential PET-OMat, screening and relaxations of candidate slabs, 3 runs (at most 128 atoms): from 3.1 min (1 face) to 16 min (15 faces) on 16 vCPUs, summing to 25 min.", "r²SCAN relaxation in a fixed cell (96 atoms, 4 k-points, cell with vacuum, 8 steps): 6 s on one H100 GPU.", "r²SCAN relaxation in a fixed cell, 7 runs (cell with vacuum): from 32 s (48 atoms, 8 k-points, 7 steps) to 2.9 min (144 atoms, 4 k-points, 9 steps) on 16 vCPUs (AMD EPYC), summing to 11 min.", "r²SCAN single point, 15 runs: from 10 s (48 atoms, 24 k-points) to 1.9 min (144 atoms, 8 k-points, cell with vacuum) on 16 vCPUs (AMD EPYC), summing to 12 min.", "r²SCAN single point, 2 runs (24 atoms): 9 s (48 k-points) and 15 s (54 k-points) on 4 vCPUs (AMD EPYC).", "r²SCAN single point with band energies, 4 runs (cell with vacuum): from 63 s (72 atoms, 12 k-points, bands at 29 k-points) to 4.3 min (144 atoms, 8 k-points, bands at 18 k-points) on 16 vCPUs (AMD EPYC), summing to 11 min.", "r²SCAN single point with band energies, 2 runs (24 atoms, bands at 1 k-point): 10 s (16 k-points) and 14 s (36 k-points) on 4 vCPUs (AMD EPYC).", "HSE06 single point (24 atoms, 16 k-points): 13 s on 16 vCPUs (AMD EPYC).", "HSE06 single point, 3 runs (96 atoms, cell with vacuum): from 18 min (3 k-points) to 2.0 h (4 k-points) on 32 vCPUs (AMD EPYC), summing to 2.9 h.", "HSE06 single point (48 atoms, 6 k-points, cell with vacuum): 12 min on 16 vCPUs (AMD EPYC).", "Together these used 112 vCPU-hours and 6 s of an H100.", "These runs were for 4 cuts of its faces together."]}}